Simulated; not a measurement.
{"property": "formation energy and charge levels of a defect in a 2D semiconductor or insulator", "host": "monolayer MoS₂ (2H)", "formula": "MoS2", "defect": "Cl on a site of S beside Cl on a site of S across the layer", "symbol": "Cl_S–Cl_S(across)", "series": ["Atoms on a site of S, beside another of the same across the layer, in monolayer MoS₂, with what is put in changing", "Monolayers with Cl on the site of an anion beside Cl on the site of an anion across the layer, with the host changing"], "method": "Plane-wave PAW DFT in our DFT code, on a free-standing monolayer that repeats only in its plane, with no symmetry and no vibrations. r²SCAN+rVV10 made 84 rough relaxations in a cell of 48 sites at one k-point, from different sites, remade bonds, random moves and net spins, and from the lowest neutral shapes among 120 relaxations in the learned potential PET-MAD and in another. r²SCAN+rVV10 relaxed the lowest few at each charge in the main cell of 108 sites at Γ, and HSE06, which has no dispersion here, relaxed the lowest few of those, and each charge's shape at the next. r²SCAN+rVV10 also tried HSE06's lowest. rev-vdW-DF2 relaxed only r²SCAN+rVV10's lowest, or failing that HSE06's. Each of these three functionals has its own lattice, which is held. Forces were brought under 0.025 eV/Å. The charges from −2 to +2 were tried. The screened hybrid is a single point on HSE06's structure. It is r²SCAN with a share of exact exchange that follows the sheet's calculated screening, from 6% at short range to 100% at long range. Spin–orbit coupling is only in the values that name it, which are single points with any moment along the normal. Each listed charge's lowest state in the main cell was tested by our DFT code's search for lower electronic states. A charged cell is corrected to a lone defect by our own form of the dielectric-slab correction (after Komsa and others, Phys. Rev. X 4, 031044), with r²SCAN+rVV10's static polarisabilities and the far atoms' potentials.", "lab_check_and_known_error": "This kind missed its lab check for levels, sites and ionisation energies, and passed it for the type of doping. The levels were measured by tunnelling in Mo and W dichalcogenides on substrates, while these sheets are free, and are themselves uncertain by 0.1 to 0.35 eV. With spin–orbit shifts added, HSE06's one-electron levels missed 21 measured depths by 0.30 eV on average (14% of the gap, against a mark of 10%), mostly by being shallower, and ordered 87% of clearly different pairs rightly. Its charge transition levels missed 12 by 0.29 eV (15%), the screened hybrid's by 0.27 (14%), and both ordered only 55% rightly. HSE06 had the measured type of doping in 24 of 26 cases, and the site, shape or spin in 10 of 14, some of them measured on thicker crystals, and two hosts' ionisation energies missed by 3% on average. Before doubtful measurements were set aside those were 25 of 29, 10 of 15 and, for three hosts, 6%. No formation energy was checked against a measurement. In r²SCAN+rVV10, and mostly in Mo and W dichalcogenides, a cell about twice as large moved formation energies and levels by 0.02 eV on average (under 1% of the mean energy or gap), though a shallow carrier's can move by 0.2. In that functional VASP repeated 49 formation energies to 0.02 eV on average (0.7% of their mean size), and 99 levels to under 0.01 eV (0.3% of the gap). In 59 cases from across this kind, a search with three times the starts found an HSE06 state that was over 0.1 eV lower (4% of a typical gap) at 10 of 195 charges, by up to 0.85 eV, though at none in a Mo or W dichalcogenide.", "definitions": "A defect counts as named while its guests stay near their sites and no other atom leaves its own by most of a bond. Other defects of the same atoms, such as swaps, weren't searched in full. Charge transition levels are thermodynamic, between the lowest shapes and spins found at each charge, and include the weakly screened energy of charging a sheet in vacuum. Of the band gaps, only the screened hybrid's and G₀W₀'s have that energy too, so a level just beyond another method's edge (a negative depth) can be inside a free sheet's gap. The screened hybrid's depths can be a few tenths of an eV too large, as its gap is mostly wider than G₀W₀'s and lacks spin–orbit coupling. A substrate or a dielectric would narrow the gap, and make donors and acceptors shallower. A carrier spreads over the cell if its mean weight on the outer half of the atoms is over 60% of that on all. A charge that is only such a carrier isn't counted, and a method that doesn't hold a charge has no value for its levels. A defect that is positive at mid-gap acts as a donor, and one that is negative as an acceptor, while a neutral one may still be a deep trap. There two charges are given where a level lies within 0.1 eV, and a neutral defect's spread carrier counts as given up. The screening length is 2π times the in-plane polarisability. One-electron levels are Kohn–Sham eigenvalues above that method's valence band, aligned by the far atoms with no charge correction. They're among the ten bands on either side of the last filled one, less those that spread over the cell. Without spin or spin–orbit coupling each holds two electrons. HSE06's solid reservoirs have r²SCAN+rVV10's cells, which are scaled to its own minimum unless they hold layers, chains or molecules. In a limit that is rich in one of the host's elements, the monolayer sets the other's, and no further compound is considered. A method in which the monolayer is unstable against its elements has no such limits. Heights count from the bent sheet, and nearest atoms are in Å from the defect's middle, with z along the normal. Moments are Hirshfeld's. A small v is a vacancy.", "notes": ["Cl_S–Cl_S(across)(-1) is counted, in r²SCAN+rVV10 and the runs that start from it, with another shape. There: One Cl lies 0.36 Å outwards from a site of S, with 3 Mo at 2.53 and 2.58 (×2) Å. One Cl lies 0.36 Å outwards from a site of S, with 3 Mo at 2.53 and 2.58 (×2) Å. The two sites are 3.12 Å apart, one above the other. The Cl and the other Cl are 3.84 Å apart.", "Cl_S–Cl_S(across)(-1) has another spin within 0.05 eV in HSE06, so its spin is undecided.", "Cl_S–Cl_S(across)(-1) has opposed moments in HSE06, which favours them, so it may be a broken-symmetry stand-in for the true spin state. Its largest moment is 0.7 μB there, and 0.4 in r²SCAN+rVV10.", "In HSE06 the level to the charge -2 lies well inside the conduction band, and isn't listed.", "In the screened hybrid the charge -1 is stable over less than 0.15 eV, which is within the method's error."], "host_values": {"lattice_constants_Å": {"HSE06": [3.15], "r²SCAN+rVV10": [3.172], "rev-vdW-DF2": [3.17]}, "bonds_in_HSE06_Å": {"Mo–S": [2.39]}, "band_gap_eV": {"HSE06": 2.22, "screened hybrid": 2.75, "r²SCAN+rVV10": 1.77, "rev-vdW-DF2": 1.73, "r²SCAN+rVV10 with spin–orbit coupling": 1.73, "G₀W₀ from r²SCAN, on HSE06's structure": 2.49}, "valence_band_from_the_vacuum_eV": {"HSE06": -6.38, "screened hybrid": -6.66, "r²SCAN+rVV10": -6.16, "rev-vdW-DF2": -6.16, "r²SCAN+rVV10 with spin–orbit coupling": -6.12}, "static_screening_length_in_r²SCAN+rVV10_Å": 42.2, "formation_energy_eV_per_formula_unit": {"HSE06": -2.92, "r²SCAN+rVV10": -2.78, "rev-vdW-DF2": -2.68}}, "formation_energy_when_neutral_eV": {"from Cl₂ gas and α-S": {"HSE06": 2.37, "r²SCAN+rVV10": 1.77, "rev-vdW-DF2": 2.07}, "on the two limits": "They are lower bounds, since a guest's own compounds with the host's elements may form first, which can raise them by several eV.", "Mo-rich, with Cl from Cl₂ gas": {"HSE06": -0.55, "r²SCAN+rVV10": -1.0, "rev-vdW-DF2": -0.6}, "S-rich, with Cl from Cl₂ gas": {"HSE06": 2.37, "r²SCAN+rVV10": 1.77, "rev-vdW-DF2": 2.07}}, "energy_to_part_it_into_its_two_neutral_defects_eV": {"HSE06": 0.26, "r²SCAN+rVV10": 0.24, "rev-vdW-DF2": 0.2}, "charge_with_the_Fermi_level_at_mid_gap": {"HSE06": "+1", "screened hybrid": "+1", "r²SCAN+rVV10": "+1", "rev-vdW-DF2": "+1"}, "charges_stable_within_the_gap": {"HSE06": [2, 1, 0], "screened hybrid": [2, 1, 0, -1]}, "charge_transition_levels": [{"transition": "(+2/+1)", "from_the_vacuum_eV": {"HSE06": -6.06, "screened hybrid": -6.04, "r²SCAN+rVV10": -6.04, "rev-vdW-DF2": -6.02, "r²SCAN+rVV10 with spin–orbit coupling": -6.04}, "above_the_valence_band_eV": {"HSE06": 0.32, "screened hybrid": 0.62, "r²SCAN+rVV10": 0.12, "rev-vdW-DF2": 0.14, "r²SCAN+rVV10 with spin–orbit coupling": 0.08}, "below_the_conduction_band_eV": {"HSE06": 1.91, "screened hybrid": 2.13, "r²SCAN+rVV10": 1.65, "rev-vdW-DF2": 1.59, "r²SCAN+rVV10 with spin–orbit coupling": 1.65}}, {"transition": "(+1/0)", "from_the_vacuum_eV": {"HSE06": -5.14, "screened hybrid": -5.12, "r²SCAN+rVV10": -5.16, "rev-vdW-DF2": -5.13, "r²SCAN+rVV10 with spin–orbit coupling": -5.16}, "above_the_valence_band_eV": {"HSE06": 1.24, "screened hybrid": 1.53, "r²SCAN+rVV10": 1.0, "rev-vdW-DF2": 1.03, "r²SCAN+rVV10 with spin–orbit coupling": 0.97}, "below_the_conduction_band_eV": {"HSE06": 0.99, "screened hybrid": 1.22, "r²SCAN+rVV10": 0.77, "rev-vdW-DF2": 0.7, "r²SCAN+rVV10 with spin–orbit coupling": 0.76}}, {"transition": "(0/-1)", "caution": "Some of these results are doubtful; see the notes after them.", "from_the_vacuum_eV": {"HSE06": -3.93, "screened hybrid": -4.02, "r²SCAN+rVV10": -4.1, "rev-vdW-DF2": -4.4, "r²SCAN+rVV10 with spin–orbit coupling": -4.11}, "above_the_valence_band_eV": {"HSE06": 2.45, "screened hybrid": 2.64, "r²SCAN+rVV10": 2.06, "rev-vdW-DF2": 1.76, "r²SCAN+rVV10 with spin–orbit coupling": 2.02}, "below_the_conduction_band_eV": {"HSE06": -0.23, "screened hybrid": 0.11, "r²SCAN+rVV10": -0.29, "rev-vdW-DF2": -0.04, "r²SCAN+rVV10 with spin–orbit coupling": -0.29}, "notes_on_the_results": {"caution": ["At the charge -1, r²SCAN+rVV10 has another shape or spin than HSE06, and rev-vdW-DF2 starts from that."]}}], "agreement_of_the_methods": "HSE06, r²SCAN+rVV10 and rev-vdW-DF2 agree on the sign of the formation energy from the elements, and span 0.60 eV, or 25% of the largest. HSE06, screened hybrid, r²SCAN+rVV10 and rev-vdW-DF2 agree on its charge at mid-gap. From the vacuum, the 4 functionals' (+2/+1) levels span 0.04 eV, or 2% of HSE06's gap. From the vacuum, the 4 functionals' (+1/0) levels span 0.04 eV, or 2% of HSE06's gap. From the vacuum, the 4 functionals' (0/-1) levels span 0.47 eV, or 21% of HSE06's gap.", "states": [{"charge": 2, "method": "HSE06", "net_spin_μB": 0, "structure": "One Cl lies on a site of S, with 3 Mo at 2.44 Å. One Cl lies on a site of S, with 3 Mo at 2.44 Å. The two sites are 3.10 Å apart, one above the other. The Cl and the other Cl are 3.16 Å apart.", "Bader_charges_e": ["Cl -0.50", "Cl -0.50"], "one_electron_levels_in_the_gap_eV": {"HSE06": ["1.74 (×2): empty, 68% on Mo, 23% on S, 8% on Cl", "2.17: empty, 59% on Mo, 31% on S, 10% on Cl"], "r²SCAN+rVV10 with spin–orbit coupling": ["1.16 (×2): empty", "1.22 (×2): empty", "1.61 (×2): empty"]}, "charge_correction_eV": 3.07, "nearest_atoms": ["Cl 0.00 0.00 1.58", "Cl 0.00 0.00 -1.58", "Mo 0.00 -1.86 0.00", "Mo -1.61 0.93 0.00", "Mo 1.61 0.93 0.00", "S -1.60 2.73 -1.55", "S 1.57 -2.75 -1.55", "S 3.17 0.02 -1.55", "S 1.60 2.73 -1.55", "S -3.17 0.02 -1.55", "S -1.57 -2.75 1.55", "S -1.57 -2.75 -1.54", "S -1.60 2.73 1.55", "S 1.57 -2.75 1.55", "S 1.60 2.73 1.55", "S -3.17 0.02 1.55", "S 3.17 0.02 1.55"]}, {"charge": 1, "method": "HSE06", "net_spin_μB": 1, "structure": "One Cl lies 0.05 Å outwards from a site of S, with 3 Mo at 2.46 and 2.48 (×2) Å. One Cl lies 0.05 Å outwards from a site of S, with 3 Mo at 2.46 and 2.48 (×2) Å. The two sites are 3.10 Å apart, one above the other. The Cl and the other Cl are 3.20 Å apart.", "largest_moments_μB": ["Mo 0.49", "Mo 0.48", "Mo -0.14"], "Bader_charges_e": ["Cl -0.53", "Cl -0.53"], "one_electron_levels_in_the_gap_eV": {"HSE06": ["0.94: up, filled, 67% on Mo, 24% on S, 9% on Cl", "1.90: up, empty, 73% on Mo, 21% on S, 6% on Cl", "2.01: down, empty, 74% on Mo, 21% on S, 5% on Cl"], "r²SCAN+rVV10 with spin–orbit coupling": ["1.06: filled", "1.37: empty", "1.48: empty"]}, "charge_correction_eV": 0.78, "nearest_atoms": ["Cl 0.00 0.00 1.60", "Cl 0.00 0.00 -1.60", "Mo 0.00 -1.87 0.00", "Mo -1.67 0.89 0.00", "Mo 1.67 0.89 0.00", "S -1.60 2.72 1.54", "S -1.60 2.72 -1.54", "S 1.57 -2.76 1.55", "S 1.57 -2.76 -1.55", "S 1.60 2.73 1.54", "S 1.60 2.72 -1.54", "S -1.57 -2.76 1.55", "S -1.57 -2.76 -1.55", "S 3.19 -0.01 -1.57", "S 3.19 -0.01 1.57", "S -3.19 -0.01 1.57", "S -3.19 -0.01 -1.57"]}, {"charge": 0, "method": "HSE06", "net_spin_μB": 2, "structure": "One Cl lies 0.07 Å outwards from a site of S, with 3 Mo at 2.50 Å. One Cl lies 0.07 Å outwards from a site of S, with 3 Mo at 2.50 Å. The two sites are 3.10 Å apart, one above the other. The Cl and the other Cl are 3.24 Å apart.", "largest_moments_μB": ["Mo 0.66", "Mo 0.62", "Mo 0.62", "Mo -0.12", "Mo -0.12", "Cl 0.07", "Cl 0.07"], "Bader_charges_e": ["Cl -0.56", "Cl -0.56"], "one_electron_levels_in_the_gap_eV": {"HSE06": ["1.09: up, filled, 68% on Mo, 23% on S, 9% on Cl", "1.23: up, filled, 70% on Mo, 22% on S, 7% on Cl"], "r²SCAN+rVV10 with spin–orbit coupling": ["1.22: filled", "1.28: filled"]}, "nearest_atoms": ["Cl 0.00 0.00 1.62", "Cl 0.00 0.00 -1.62", "Mo -1.60 1.03 0.00", "Mo 1.60 1.03 0.00", "Mo 0.00 -1.91 0.00", "S 3.15 0.03 1.53", "S -3.15 0.03 1.53", "S 3.15 0.03 -1.53", "S -3.15 0.03 -1.53", "S 1.59 -2.75 1.56", "S 1.59 -2.75 -1.56", "S -1.59 -2.74 1.56", "S -1.59 -2.75 -1.56", "S -1.59 2.80 1.56", "S -1.59 2.80 -1.56", "S 1.59 2.80 1.56", "S 1.59 2.80 -1.56"], "next_states_found": [{"higher_by_eV": {"HSE06": 0.06}, "net_spin_μB": 0, "structure": "One Cl lies 0.06 Å outwards from a site of S, with 3 Mo at 2.50 Å. One Cl lies 0.06 Å outwards from a site of S, with 3 Mo at 2.50 Å. The two sites are 3.10 Å apart, one above the other. The Cl and the other Cl are 3.22 Å apart. Its moments are opposed (a broken-symmetry state), so this isn't a true gap between multiplets."}]}, {"charge": -1, "method": "HSE06", "net_spin_μB": 1, "structure": "One Cl lies 0.40 Å outwards and 0.18 Å sideways from a site of S, with 3 Mo at 2.45, 2.51 and 2.92 Å. One Cl lies 0.40 Å outwards and 0.18 Å sideways from a site of S, with 3 Mo at 2.45, 2.51 and 2.92 Å. The two sites are 3.10 Å apart, one above the other. The Cl and the other Cl are 3.92 Å apart.", "largest_moments_μB": ["Mo 0.73", "Mo 0.73", "Mo -0.34", "Mo -0.10", "Mo -0.09", "Mo -0.09", "Cl 0.06"], "Bader_charges_e": ["Cl -0.56", "Cl -0.56"], "one_electron_levels_in_the_gap_eV": {"HSE06": ["0.14: up, filled, 70% on Mo, 27% on S", "0.82: up, filled, 65% on Mo, 25% on S, 10% on Cl", "0.97: up, filled, 63% on Mo, 22% on S, 14% on Cl", "1.26: down, filled, 65% on Mo, 26% on S, 8% on Cl"], "r²SCAN+rVV10 with spin–orbit coupling": ["1.13: filled", "1.18: filled", "1.27: filled"]}, "charge_correction_eV": 0.75, "nearest_atoms": ["Cl -0.18 0.00 1.95", "Cl 0.18 0.00 -1.95", "Mo 0.00 -1.57 0.00", "Mo 1.60 0.93 -0.18", "Mo -1.60 0.93 0.18", "S -1.51 -2.68 1.53", "S 1.51 -2.68 -1.53", "S 3.21 0.03 -1.64", "S -3.21 0.03 1.64", "S 1.53 -2.64 1.49", "S -1.53 -2.64 -1.49", "S -1.59 2.70 -1.46", "S 1.59 2.70 1.46", "S 3.11 0.07 1.46", "S -3.11 0.07 -1.46", "S -1.57 2.82 1.61", "S 1.57 2.82 -1.61"], "next_states_found": [{"higher_by_eV": {"HSE06": 0.0}, "net_spin_μB": 3, "structure": "One Cl lies 0.13 Å outwards and 0.06 Å sideways from a site of S, with 3 Mo at 2.52 Å. One Cl lies 0.13 Å outwards and 0.06 Å sideways from a site of S, with 3 Mo at 2.52 Å. The two sites are 3.10 Å apart, one above the other. The Cl and the other Cl are 3.36 Å apart."}, {"higher_by_eV": {"HSE06": 0.01}, "net_spin_μB": 3, "structure": "One Cl lies 0.29 Å outwards and 0.13 Å sideways from a site of S, with 3 Mo at 2.49 (×2) and 2.79 Å. One Cl lies 0.36 Å outwards and 0.12 Å sideways from a site of S, with 3 Mo at 2.47, 2.72 and 2.74 Å. The two sites are 3.10 Å apart, one above the other. The Cl and the other Cl are 3.76 Å apart."}]}], "lowest_neutral_shapes_of_the_search": [{"method": "r²SCAN+rVV10, roughly, in the small cell", "above_the_lowest_eV": 0.0, "net_spin_μB": 2, "structure": "One Cl lies 0.08 Å outwards from a site of S, with 3 Mo at 2.52 Å. One Cl lies 0.09 Å outwards from a site of S, with 3 Mo at 2.52 Å. The two sites are 3.12 Å apart, one above the other. The Cl and the other Cl are 3.29 Å apart."}, {"method": "r²SCAN+rVV10, roughly, in the small cell", "above_the_lowest_eV": 0.29, "net_spin_μB": 0, "structure": "One Cl lies 0.40 Å outwards and 0.32 Å sideways from a site of S, with 2 Mo at 2.51 Å. From it, that site's other neighbours are 1 Mo at 3.08 Å. One Cl lies on a site of S, with 3 Mo at 2.40 and 2.45 (×2) Å. The two sites are 3.12 Å apart, one above the other. The Cl and the other Cl are 3.57 Å apart."}, {"method": "r²SCAN+rVV10, roughly, in the small cell", "above_the_lowest_eV": 0.3, "net_spin_μB": 0, "structure": "One Cl lies 0.30 Å outwards from a site of S, with 3 Mo at 2.51 Å. One Cl lies 0.30 Å outwards from a site of S, with 3 Mo at 2.51 (×2) and 2.53 Å. The two sites are 3.12 Å apart, one above the other. The Cl and the other Cl are 3.72 Å apart."}], "run_times": ["r²SCAN+rVV10 single point in our DFT code (48 atoms): 16 s on 4 vCPUs (AMD EPYC).", "r²SCAN+rVV10 rough relaxations of the search, up to eight in turn, in our DFT code, 21 runs (48 atoms): 21 to 1,304 s each on 4 vCPUs (AMD EPYC, Intel Xeon).", "relaxations with a learned potential, and not DFT (48 atoms): 12 s on one shared H100.", "relaxations with the learned potential PET-MAD, and not DFT (48 atoms): 106 s on 16 vCPUs (Intel Xeon).", "r²SCAN+rVV10 single point in our DFT code, 7 runs (108 atoms): 25 to 297 s each on 16 vCPUs (AMD EPYC, Intel Xeon).", "r²SCAN+rVV10 relaxation in our DFT code, 12 runs (108 atoms): 41 to 340 s each on 16 vCPUs (AMD EPYC, Intel Xeon).", "HSE06 single point in our DFT code (108 atoms): 13 s on one H200.", "HSE06 relaxation in our DFT code, 16 runs (108 atoms): 14 to 40 s each on one H100.", "HSE06 search for a lower electronic state in our DFT code, 7 runs (108 atoms): 30 to 74 s each on one H100.", "r²SCAN+rVV10 search for a lower electronic state in our DFT code, 6 runs (108 atoms): 236 to 538 s each on 16 vCPUs (AMD EPYC, Intel Xeon).", "screened hybrid single point in our DFT code (108 atoms): 22 s on one H200.", "screened hybrid single point with a search for a lower electronic state in our DFT code, 5 runs (108 atoms): 33 to 87 s each on one H100.", "rev-vdW-DF2 single point in our DFT code (108 atoms): 21 s on 16 vCPUs (AMD EPYC).", "rev-vdW-DF2 relaxation with a search for a lower electronic state in our DFT code, 5 runs (108 atoms): 59 to 1,299 s each on 16 vCPUs (AMD EPYC, Intel Xeon).", "r²SCAN+rVV10 spin–orbit single point in our DFT code (108 atoms): 10 s on one H200.", "r²SCAN+rVV10 spin–orbit single point with a search for a lower electronic state in our DFT code, 5 runs (108 atoms): 15 to 38 s each on one H100."]}